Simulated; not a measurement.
{"step": "Al–O + H₂ → Al–H + H–O", "site": "one of the stack's own Al–O bonds", "place": "2.8 Å into the amorphous Al₂O₃ from interface 2, amorphous In₃GaZn₂O₈ over amorphous Al₂O₃", "stack": "amorphous Al₂O₃ on amorphous In₃GaZn₂O₈", "series": ["the reactions of one bond (at Al165–O222, one of the stack's own Al–O bonds) in a stack of amorphous Al₂O₃ on amorphous In₃GaZn₂O₈, by the reagent", "the step X–Y + H₂ → X–H + H–Y (X and Y are the bond's own atoms), at the bonds of one interface in a stack of amorphous Al₂O₃ on amorphous In₃GaZn₂O₈, at interface 2, amorphous In₃GaZn₂O₈ over amorphous Al₂O₃"], "model": "The clean cell has 270 atoms and is 11.0 × 11.0 Å in the plane. It repeats 15 Å of amorphous In₃GaZn₂O₈ and 12 Å of amorphous Al₂O₃, with no vacuum. The periodic stack has 15 Å of amorphous In₃GaZn₂O₈ and 12 Å of amorphous Al₂O₃, with two abrupt interfaces and no hydrogen. Both glasses were melted and quenched together, with walls to keep their cations from mixing, on the learned potential NEP89, and then annealed on the learned potential PET-MAD, while a restraint kept the layers from polarising along the normal. This one was chosen from 8 that r²SCAN relaxed, by their energies, gaps, built-in fields and odd coordinations. It was quenched as InGaZnO₄, and In then replaced half of the Ga, evenly in depth and on the sites with more neighbours. r²SCAN aged it by keeping whichever of 882 local disturbances lowered it, and relaxed its atoms and its period at a fixed area. The glass rearranged on that replacement, with atoms moving by up to 2.1 Å, so a site may have other neighbours than in the InGaZnO₄ stack. It is one model of many possible local structures.", "method": "Plane-wave PAW DFT in our DFT code, with waves that fade out about a cutoff of 510 eV and end at 561, the one k-point (¼, ¼, ¼) and 0.01 eV of Gaussian smearing. A model of springs sketched routes for this step, with its possible partners and the sides from which they meet. A learned potential followed those, and proposed 2 routes. The meta-GGA r²SCAN took a single point at each one's top, and relaxed the ends of each, with all atoms free in a fixed lattice. It ran a climbing-image nudged elastic band of five inner images on 2 of them, and the one with about the lowest top is given, with a preference for the named bonds and for low ends. The screened hybrid HSE06 then relaxed that route's ends and band again. The values in the double range-separated hybrid HISS are single points on HSE06's structures. The values in r²SCAN+rVV10 and the GGA RPBE are single points on r²SCAN's structures. The periodic images of each stage's fitted dipole are removed by this study's own model of layered dielectrics. Every functional's start, top and end were solved with a search for lower electronic states. This is one step at one site of one model, and another mechanism can be lower. The energies have no vibrations, tunnelling or temperature.", "known_errors": "Against 10 measured activation energies of H₂'s reaction with dangling bonds and of the H's loss, with zero-point terms, HSE06 was 0.35 eV off on average (16% of their size). That missed our marks, but beat predicting no change between like cases. The others' mean misses were: HISS 0.36 eV (17%), r²SCAN 0.39 eV (18%). At the Si and Ge of a channel, its barriers counted from H₂ in the gas were on average 0.33 eV too low (21%), and its energies to free an H atom 0.48 eV too high (18%). Some of the measured barriers count from H₂ dissolved in the oxide, which could move that first error by 0.1 eV (6%) either way. Those are all in Si, SiGe, SiC or SiO₂, and no other material's, passivant's or step's energy was checked. In 162 cases drawn at random, a wider search from another seed found a top over 0.1 eV lower in r²SCAN for 11, by up to 1.05 eV (65% of its barrier). In 124 cases, VASP's r²SCAN barrier on the same structures differed by 0.01 eV on average (0.9%).", "notes": ["In r²SCAN another route's end, with the products placed otherwise, lies 0.48 eV under this one's, so the barrier from there is that much higher.", "The two paths differ in whether O134–Al171 changes, so some of the functionals' spread may come from that."], "conventions": "The reaction energy is the end's less the start's. Each is this route's own local minimum, with the reactants or the products side by side, and their lowest form can lie well under it. Atoms keep their numbers in the clean stack, but for added ones and the site's own H, which follow those, and z runs across the layers. Each near atom is given in one periodic image, so a bond may cross the cell's edge. An IAO charge is an atom's charge in our DFT code's intrinsic atomic orbitals.", "bonds_in_HSE06": {"broken": ["O134–Al171", "Al165–O222", "H271–H272"], "formed": ["Al160–H271", "Al165–H271", "O222–H272"]}, "barrier_eV": {"HSE06": 0.56, "HISS": 0.58, "r²SCAN": 0.59, "r²SCAN+rVV10": 0.62, "RPBE": 0.72}, "reverse_barrier_eV": {"HSE06": 0.13, "HISS": 0.14, "r²SCAN": 0.06, "r²SCAN+rVV10": 0.06, "RPBE": 0.03}, "reaction_energy_eV": {"HSE06": 0.44, "HISS": 0.44, "r²SCAN": 0.53, "r²SCAN+rVV10": 0.56, "RPBE": 0.7}, "eV over the neutral site alone and H₂ in the gas": {"start": {"HSE06": 1.45, "HISS": 1.41, "r²SCAN": 1.4, "r²SCAN+rVV10": 1.28, "RPBE": 1.82}, "top": {"HSE06": 2.01, "HISS": 1.99, "r²SCAN": 1.99, "r²SCAN+rVV10": 1.89, "RPBE": 2.55}, "end": {"HSE06": 1.88, "HISS": 1.85, "r²SCAN": 1.93, "r²SCAN+rVV10": 1.83, "RPBE": 2.52}}, "agreement_of_the_functionals": {"spread_of_the_barrier": "0.16 eV, or 29% of HSE06's barrier", "all_give_the_reaction_energy_one_sign": true}, "paths": {"HSE06": {"distance_along_it_angstrom": [0.0, 0.64, 1.22, 1.92, 2.49, 3.19, 3.74], "uncorrected_energy_eV": [0.0, 0.06, 0.2, 0.38, 0.48, 0.56, 0.44], "lengths_angstrom": {"O134–Al171": [2.27, 2.42, 2.51, 2.55, 2.61, 2.66, 2.68], "Al160–H271": [2.99, 2.76, 2.44, 2.11, 1.99, 2.0, 1.92], "Al165–O222": [2.12, 2.29, 2.55, 2.76, 2.89, 2.97, 3.01], "Al165–H271": [3.5, 3.35, 3.16, 2.73, 2.3, 1.87, 1.71], "O222–H272": [1.95, 1.89, 1.85, 1.73, 1.62, 1.35, 1.03], "H271–H272": [0.74, 0.74, 0.74, 0.74, 0.75, 0.84, 1.15]}}, "r²SCAN": {"distance_along_it_angstrom": [0.0, 0.59, 1.27, 1.95, 2.55, 3.26, 3.73], "uncorrected_energy_eV": [0.0, 0.05, 0.22, 0.4, 0.51, 0.6, 0.53], "lengths_angstrom": {"Al160–H271": [3.0, 2.82, 2.43, 2.11, 1.98, 1.99, 1.93], "Al165–O222": [2.14, 2.31, 2.6, 2.76, 2.9, 2.98, 3.0], "Al165–H271": [3.54, 3.41, 3.17, 2.72, 2.3, 1.85, 1.72], "O222–H272": [1.98, 1.92, 1.85, 1.72, 1.61, 1.33, 1.05], "H271–H272": [0.74, 0.74, 0.73, 0.74, 0.75, 0.85, 1.1]}}}, "hydrogen's_vibrations_in_r²SCAN": {"moving_atoms_with_all_others_held": ["H271", "H272"], "harmonic_modes_per_cm": {"start": [401, 478, 599, 728, 974, 4426], "top": [473, 927, 1149, 1268, 1549, 2740], "end": [857, 1168, 1270, 1570, 1678, 2158], "H₂ in the gas": [4437]}, "note": "The top's unstable mode needs atoms that are held here, so it isn't among these, and the top's zero-point term keeps a mode too many.", "zero_point_energy_to_add_eV": {"barrier": {"H": 0.031, "D": 0.022}, "top_over_H₂_in_the_gas": {"H": 0.23, "D": 0.16}, "reverse_barrier": {"H": -0.037, "D": -0.026}, "reaction_energy": {"H": 0.068, "D": 0.048}}}, "rates": {"about": "Estimates as (kT/h) exp(−barrier/kT), with any zero-point term above, and with no entropy or tunnelling. They are for atoms that already lie as at that end, so the supply of a reactant isn't in them. A barrier under 0.15 eV has none, nor has a path with no top between its ends, or an end that is held or that lies over a dip. The isotope ratio is from the harmonic partition functions of the modes above. An error of 0.1 eV is a factor of 18 at 125 °C, and of 6 at 400 °C.", "forward at 125 °C": {"log10_per_second": {"HSE06": 5.4, "HISS": 5.2, "r²SCAN": 5.1, "r²SCAN+rVV10": 4.7, "RPBE": 3.4}, "spread_in_decades": 2.0, "rate_over_that_with_D_for_every_moving_H": 1.0}, "forward at 400 °C": {"log10_per_second": {"HSE06": 8.7, "HISS": 8.6, "r²SCAN": 8.5, "r²SCAN+rVV10": 8.3, "RPBE": 7.5}, "spread_in_decades": 1.2, "rate_over_that_with_D_for_every_moving_H": 1.2}}, "electrons_in_HSE06": {"gap of amorphous In₃GaZn₂O₈, eV": 2.26, "start": {"iao_charges": {"H271": 0.05, "H272": 0.0, "Al165": 1.34, "O222": -0.91}}, "top": {"iao_charges": {"H271": -0.15, "H272": 0.2, "Al165": 1.34, "O222": -0.9}, "localised orbitals over the valence edge of amorphous In₃GaZn₂O₈": [{"eV": -0.22, "spin": "both", "filling": 1.0, "largest_shares": {"O222": 0.21, "H271": 0.13, "O207": 0.12, "O97": 0.05}}]}, "end": {"iao_charges": {"H271": -0.29, "H272": 0.32, "Al165": 1.27, "O222": -0.8}, "localised orbitals over the valence edge of amorphous In₃GaZn₂O₈": [{"eV": -0.13, "spin": "both", "filling": 1.0, "largest_shares": {"H271": 0.3, "O97": 0.11, "O222": 0.08, "O244": 0.08}}]}}, "ends_in_HSE06": {"start": [{"atom": "H271", "bonds_angstrom": {"H272": 0.737}}, {"atom": "H272", "bonds_angstrom": {"H271": 0.737}}, {"atom": "Al165", "bonds_angstrom": {"O212": 1.779, "O244": 1.818, "O97": 1.901, "O251": 1.969, "O222": 2.12}}, {"atom": "O222", "bonds_angstrom": {"Al177": 1.733, "Al162": 1.789, "Al165": 2.12}, "bond_angles_degrees": [92.4, 127.0, 136.0]}], "end": [{"atom": "H271", "bonds_angstrom": {"Al165": 1.71, "Al160": 1.917}, "bond_angles_degrees": [105.3]}, {"atom": "H272", "bonds_angstrom": {"O222": 1.025}}, {"atom": "Al165", "bonds_angstrom": {"H271": 1.71, "O212": 1.801, "O244": 1.819, "O251": 1.83, "O97": 1.973}}, {"atom": "O222", "bonds_angstrom": {"H272": 1.025, "Al177": 1.747, "Al162": 1.787}, "bond_angles_degrees": [94.3, 108.9, 143.2]}]}, "near_atoms_in_HSE06_angstrom": {"start": {"H272": [-0.07, 0.11, 1.17], "H271": [-0.22, 0.34, 1.86], "O222": [0.6, 0.52, -0.61], "Al165": [-0.3, -1.29, -1.23], "Al177": [0.05, 2.0, 0.13], "O97": [0.22, -2.06, 0.43], "O194": [-1.67, 1.78, 0.52], "Al160": [-2.62, 0.33, 0.07], "O212": [0.71, -0.83, -2.62], "O244": [-1.98, -0.59, -1.33], "Al162": [1.96, 0.33, -1.75], "Al170": [1.97, -1.68, 0.79], "O93": [0.26, -0.64, 3.46], "O269": [2.46, -1.39, -0.86], "O89": [-2.47, -0.73, 1.49], "O214": [1.07, 2.34, 1.53], "In9": [-0.91, -2.01, 2.52], "O69": [2.87, -0.57, 1.82], "O267": [-0.16, 3.52, -0.78], "O251": [-0.96, -3.13, -1.49], "O207": [2.03, 2.02, -2.61], "In26": [2.01, 0.49, 3.5], "Al187": [-0.52, -3.85, 0.08], "O123": [3.72, 0.86, -1.41], "O197": [2.6, 3.38, -0.36], "O76": [0.39, 1.94, 4.36], "Al171": [0.66, -1.84, -6.89], "O134": [0.37, -1.02, -8.98]}, "top, those over 0.1 Å from the start": {"H272": [0.0, 0.0, 0.0], "H271": [-0.67, -0.44, 0.24], "O222": [1.05, 0.8, -0.27], "Al165": [-0.46, -1.57, -1.24], "Al177": [0.14, 2.14, 0.27], "O97": [0.31, -2.31, 0.34], "O194": [-1.56, 1.71, 0.59], "Al160": [-2.53, 0.28, 0.01], "O212": [0.61, -0.75, -2.39], "O244": [-2.06, -0.72, -1.42], "Al162": [2.04, 0.35, -1.62], "O93": [0.14, -0.32, 2.99], "O89": [-2.55, -0.86, 1.4], "O214": [1.07, 2.48, 1.7], "In9": [-0.85, -1.98, 2.38], "O251": [-1.0, -3.29, -1.52], "Al187": [-0.57, -4.04, 0.08], "O76": [0.32, 1.97, 4.46], "Al171": [0.64, -1.88, -6.74], "O134": [0.3, -0.96, -9.21]}, "end, those over 0.1 Å from the start": {"H272": [0.35, 0.17, -0.12], "H271": [-0.64, -0.4, 0.08], "O222": [1.08, 0.86, -0.3], "Al165": [-0.51, -1.53, -1.19], "Al177": [0.13, 2.2, 0.29], "O97": [0.34, -2.34, 0.39], "O194": [-1.54, 1.71, 0.6], "Al160": [-2.44, 0.24, 0.01], "O212": [0.6, -0.73, -2.37], "O244": [-2.12, -0.75, -1.47], "Al162": [2.08, 0.32, -1.68], "Al170": [2.04, -1.79, 0.79], "O93": [0.14, -0.29, 2.99], "O89": [-2.54, -0.88, 1.41], "O214": [1.08, 2.48, 1.71], "In9": [-0.82, -1.95, 2.34], "O251": [-1.0, -3.27, -1.48], "Al187": [-0.55, -4.03, 0.1], "O123": [3.81, 0.87, -1.36], "O76": [0.32, 1.98, 4.48], "Al171": [0.64, -1.88, -6.73], "O134": [0.29, -0.96, -9.22]}}, "other_routes_in_r²SCAN": ["Its top lies 0.14 eV over the given one's."], "run_times": ["r²SCAN relaxation in our DFT code (270 atoms): 64 s on 16 vCPUs (AMD EPYC).", "r²SCAN single point with a search for lower states in our DFT code, 4 runs (270 to 272 atoms): 129 to 422 s each on 16 vCPUs (AMD EPYC, Intel Xeon).", "sketches of the reaction's routes from a model of springs: 3 s on 2 vCPUs (AMD EPYC).", "searches for saddles and their ends with a learned potential, and not DFT (272 atoms): 61 s on one shared H100.", "r²SCAN single point in our DFT code, 2 runs (272 atoms): 75 to 88 s each on 16 vCPUs (Intel Xeon).", "r²SCAN relaxation of a reaction's end in our DFT code, 4 runs (272 atoms): 168 to 235 s each on 16 vCPUs (AMD EPYC, Intel Xeon).", "r²SCAN elastic band in our DFT code, 2 runs (272 atoms): 1,156 to 1,982 s each on 16 vCPUs (AMD EPYC, Intel Xeon).", "HSE06 relaxation in our DFT code (270 atoms): 32 s on one H200.", "HSE06 single point with a search for lower states in our DFT code (270 atoms): 598 s on 32 vCPUs (AMD EPYC).", "HSE06 relaxation of a reaction's end in our DFT code, 2 runs (272 atoms): 18 to 26 s each on one H200.", "HSE06 elastic band in our DFT code (272 atoms): 94 s on one H200.", "HSE06 single point with a search for lower states in our DFT code, 3 runs (272 atoms): 36 to 49 s each on one H200.", "HISS single point with a search for lower states in our DFT code, 3 runs (272 atoms): 50 to 71 s each on one H200.", "HISS single point with a search for lower states in our DFT code (270 atoms): 909 s on 32 vCPUs (Intel Xeon).", "RPBE single point with a search for lower states in our DFT code, 4 runs (270 to 272 atoms): 87 to 252 s each on 16 vCPUs (AMD EPYC, Intel Xeon).", "r²SCAN+rVV10 single point with a search for lower states in our DFT code, 4 runs (270 to 272 atoms): 127 to 390 s each on 16 vCPUs (AMD EPYC, Intel Xeon).", "r²SCAN displacements of hydrogen in our DFT code, 3 runs (272 atoms): 295 to 759 s each on 16 vCPUs (AMD EPYC, Intel Xeon)."]}